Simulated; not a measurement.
{"material": "amorphous Ge₃₄Se₄₂Te₂₄", "nominal_atomic_percent": {"Ge": 34.0, "Se": 42.0, "Te": 24.0}, "how_its_cells_were_made": "A learned potential (a NEP) cooled 6 melts of about 100 atoms (starting temperature 1200 K) at 0.7 K/ps, under 0.3 GPa, and another, PET-MAD, annealed them. VASP, in r²SCAN+rVV10 without spin, then relaxed each glass's atoms and volume at 0 K. The melts were cooled under a load, which was chosen to bring six trial glasses near their measured densities. So fast a quench leaves more disorder than a real glass has, and the composition may really crystallise or unmix.", "cell": "Number 1 of 6. One cell's values scatter about the glass's.", "atoms_in_the_cell": {"Ge": 34, "Se": 42, "Te": 24}, "structure": {"method": "A learned potential's quench, last relaxed in r²SCAN+rVV10 by our DFT code.", "cubic_cell_side_angstrom": 14.673, "positions_angstrom": {"Ge": [[5.92, 11.38, 2.24], [11.97, 10.84, 4.75], [14.0, 1.19, 7.35], [9.5, 5.64, 2.68], [10.14, 3.49, 0.02], [8.36, 11.58, 4.71], [4.31, 4.54, 0.35], [12.42, 5.53, 12.04], [9.4, 10.95, 12.64], [1.87, 14.61, 5.02], [7.01, 8.8, 6.65], [14.67, 6.62, 9.16], [1.28, 7.21, 0.71], [6.87, 0.61, 11.33], [2.69, 1.49, 1.78], [11.59, 4.04, 8.61], [9.77, 3.56, 5.18], [5.59, 4.56, 11.4], [8.74, 13.33, 13.15], [5.18, 13.99, 10.04], [3.87, 2.37, 8.86], [0.5, 11.54, 6.22], [0.16, 8.58, 12.21], [3.48, 8.42, 9.86], [14.02, 0.45, 0.38], [3.17, 10.11, 1.57], [0.24, 9.06, 3.61], [6.19, 12.12, 7.8], [14.66, 1.23, 3.82], [2.56, 11.21, 11.13], [5.28, 5.65, 8.02], [7.36, 4.3, 2.36], [9.74, 10.64, 8.26], [11.98, 12.26, 0.71]], "Se": [[1.81, 7.11, 11.34], [8.27, 9.22, 4.66], [6.44, 6.6, 6.13], [12.87, 0.36, 2.49], [0.57, 10.92, 12.46], [5.8, 5.62, 13.53], [13.49, 2.51, 5.45], [4.3, 9.8, 11.77], [3.12, 8.43, 14.58], [1.58, 0.47, 7.35], [2.2, 3.5, 7.42], [12.55, 9.05, 3.29], [10.35, 12.21, 3.67], [11.37, 2.16, 13.11], [5.13, 5.27, 2.43], [1.06, 6.91, 3.06], [1.57, 14.32, 0.78], [8.19, 8.9, 8.71], [2.19, 10.45, 8.94], [6.46, 14.02, 13.34], [5.19, 10.31, 6.67], [5.88, 3.4, 7.92], [10.55, 5.11, 10.4], [2.53, 12.36, 5.3], [7.92, 10.78, 1.11], [0.09, 4.5, 10.54], [4.84, 9.46, 3.15], [1.02, 2.99, 2.54], [6.58, 12.95, 3.92], [6.05, 6.54, 10.1], [4.28, 2.16, 0.12], [1.0, 10.79, 2.21], [6.37, 11.88, 10.11], [13.68, 12.45, 4.63], [3.52, 3.6, 11.04], [13.2, 13.52, 13.58], [0.74, 9.17, 5.94], [5.1, 14.23, 7.65], [13.93, 7.86, 14.34], [8.54, 12.46, 7.0], [11.3, 10.36, 13.91], [4.22, 12.1, 0.77]], "Te": [[9.83, 5.97, 13.58], [7.29, 3.06, 4.67], [12.72, 7.96, 10.79], [7.88, 8.85, 12.34], [13.67, 2.82, 13.97], [7.71, 3.03, 11.24], [2.93, 13.81, 11.34], [2.7, 6.0, 7.7], [11.61, 9.48, 6.91], [11.21, 3.66, 2.41], [6.7, 8.71, 0.18], [1.83, 4.9, 14.41], [14.38, 12.13, 8.66], [10.37, 7.5, 1.11], [13.46, 2.44, 9.7], [12.34, 13.95, 7.99], [10.22, 6.16, 5.12], [10.89, 11.22, 10.48], [9.78, 13.91, 0.71], [9.31, 14.51, 10.85], [9.81, 2.48, 7.57], [12.91, 5.66, 7.17], [4.04, 0.86, 3.91], [7.76, 2.51, 0.5]]}}, "density": {"method": "The volume that VASP's r²SCAN+rVV10 gave after the learned potential's quench.", "known_error": "It was about 4% under the measured density in 32 chalcogenide glasses and films.", "g_per_cm3": 4.65}, "thermal_conductivity": {"method": "Calculated by the harmonic theory of Allen and Feldman, in r²SCAN+rVV10 without spin, by our plane-wave PAW DFT code. That relaxed the cell's atoms again at its volume, to 0.003 eV/Å, and found its force constants by perturbation theory, at 300 eV and Γ. They were interpolated to 4×4×4 wavevectors. The long-ranged forces of the Born charges are left out in this cell, where the filled and empty levels at that k-point, which may be a defect's, lie within 0.5 eV, and the levels there are smeared by 0.05 eV. A mode's diffusivity sums its couplings to the others by the heat flux, and we gave that sum's delta function a Gaussian's standard deviation of 0.35 meV, which is four spacings of the lower half of the modes. The modes have Bose–Einstein statistics, and the structure is frozen at every temperature. Anharmonicity, the long free paths of sound waves, any electrons' heat and a film's interfaces are left out.", "known_error": "It usually reads low, and it failed its check on changes. For about 35 chalcogenide glasses and films at room temperature, it gave a median of about 0.75 of the measured value, and 0.6 to 1.15 for eight in ten. Most bulk selenides read about 0.7, as did Ge₂Sb₂Te₅, the best-measured film, while one laboratory's films and two Te-rich glasses mostly read high. It followed the changes among bulk Ge–Ga–Se glasses, but among like tellurides it did worse than assuming none. Other temperatures are unchecked, and many such glasses soften or crystallise below 600 K.", "at_300_k_w_per_m_k": 0.13, "along_x_y_and_z_at_300_k_w_per_m_k": [0.146, 0.108, 0.136], "by_temperature_w_per_m_k": {"100 K": 0.119, "150 K": 0.125, "200 K": 0.128, "250 K": 0.129, "300 K": 0.13, "400 K": 0.131, "500 K": 0.131, "600 K": 0.132}}, "run_times": ["r²SCAN+rVV10 relaxation, perturbation theory and Allen–Feldman sums in our DFT code (100 atoms): 1,147 s on 16 vCPUs (AMD EPYC)."]}